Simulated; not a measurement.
{"formula": "Na3Ce3InS8", "space_group": "R-3m", "property": "Bader charges", "method": {"name": "r²SCAN+rVV10, with Bader's analysis of the density", "program": "our DFT code", "known_error": "In our tests on over 100 crystals, our DFT code's and VASP's mean charges of an element differed by 0.01 e in the median, and by about 0.3 e at most, in perchlorates, where our DFT code's match a calculation with all the electrons."}, "notes": ["Sites are numbered by element in the order of the structure's list, and are given only where an element's atoms differ by 0.05 e or more.", "A Bader charge is not an oxidation state: in a salt it's usually smaller, and in an alloy it also counts how the atoms share the space.", "Our own script averages the atoms' charges, and gives any maximum of the density on a bond between two like atoms of a non-metal or metalloid to those atoms.", "Electrons between the atoms, as in an electride, count as an atom's unless the density has a maximum there.", "The remaining notes are on the crystal's structure and ground state.", "r²SCAN leaves the 4f electron of trivalent Ce at the Fermi level, which can make an insulator a metal. A partly filled 4f shell has several states in r²SCAN, and a calculation can end in one that is up to 0.1 eV per atom above the lowest.", "r²SCAN+rVV10 can give a metal moments that are too large, or that the real one lacks, and can choose the wrong order."], "caution": "The crystal's structure or ground state is in some doubt; see the notes after the results.", "values": {"mean_charges_e": {"Na": 0.86, "Ce": 1.94, "In": 1.43, "S": -1.23}, "charges_of_unlike_sites_e": {"S1": -1.3, "S2": -1.21}, "mean_basin_volumes_Å3": {"Na": 9.3, "Ce": 19.5, "In": 15.6, "S": 33.3}}, "structure": {"cell": {"a": 8.074, "c": 19.691}, "sites": [["Na", "9d", 0.5, 0, 0.5], ["Ce", "9e", 0.5, 0, 0], ["In", "3a", 0, 0, 0], ["S", "6c", 0, 0, 0.2545], ["S", "18h", 0.1595, 0.8405, 0.0755]], "relaxed_in": "r²SCAN+rVV10", "starting_structure": "a calculated one from the Alexandria database"}, "ground_state": {"method": "r²SCAN+rVV10", "program": "our DFT code", "energy_above_hull_meV_per_atom": 54, "magnetic_order": "antiferromagnetic", "kind_of_order_is_decided_in_this_method": false}, "notes_on_the_results": {"notes": ["The remaining notes are on the crystal's structure and ground state.", "The magnetic order is undecided, since the lowest states are too close to rank with confidence.", "The magnetic order is in doubt, since the runs that ranked the orders may have filled the orbitals differently.", "The ground state's Fermi level lies less than 0.1 eV above a gap of about 1.1 eV, with 4 electrons between them for every 30 atoms, and less than 0.1 eV below a gap of about 0.7 eV, with 2 holes between them for every 30 atoms."]}, "run_times": {"this_property": ["Our DFT code, r²SCAN+rVV10 single point with Bader charges (30 atoms, 108 k-points, spin-polarised): 15 min on 16 vCPUs (Intel Xeon)."]}}